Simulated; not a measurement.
{"formula": "VCo8", "space_group": "I4/mmm", "property": "orbital make-up of the electronic states", "method": {"name": "r²SCAN, with Löwdin's projections of the states", "program": "our DFT code", "known_error": "In our tests on 61 crystals, our DFT code and VASP agreed within 0.05 eV on a centre and 1 point on a share nine times in ten, but another choice of orbitals often changes a share by 10 to 60% of itself, and typically moves a centre by 0.1 eV, or by 0.3 for an early metal's d and 0.7 for a metal's p."}, "notes": ["Our DFT code projects the states on free atoms' orbitals, made orthogonal by Löwdin's method, and our own script averages over energy, so counts and shares are approximate.", "A shell's centre is the mean energy of the middle 80% of its filled states, over all its element's atoms, and its marks are the means around their 10% and 90% points. Its count includes its share of the bonds, so a formally empty shell has one too.", "Energies are from the Fermi level, and states are counted down to −12 eV, or −17 for V 3d. A shell may have gaps between its marks, so its centre is a mean and needn't be a level. Weight in a distant band can pull a mark far out, and the centre too.", "Densities of states are of both spins, and are converged to about 5%, except beside narrow peaks and in dips. Those at the Fermi level are averaged over about 0.1 eV, so beside a steep edge they take in its tail.", "The rest of the states lies in shells that aren't named, such as most elements' outer s, or in no orbital, as between the atoms. Most metals' empty p shells aren't projected on, so their neighbours' counts and shares take in part of that weight.", "The remaining notes are on the crystal's structure and ground state.", "r²SCAN puts the magnetic metals Cr, Fe and Co too low in energy beside many of their compounds, so one that has been made can seem unstable, most of all where that element is among its competing phases.", "r²SCAN can give a metal moments that are too large, or that the real one lacks, and can choose the wrong order."], "structure": {"cell": {"a": 7.494, "c": 3.536}, "sites": [["V", "2a", 0, 0, 0], ["Co", "8h", 0.3314, 0.3314, 0], ["Co", "8i", 0.3357, 0, 0]], "relaxed_in": "r²SCAN", "starting_structure": "a calculated one from the Open Quantum Materials Database"}, "values": {"filled_shells": {"V 3d": {"electrons_per_atom": 3.9, "centre_eV": -2.8, "lower_mark_eV": -5.0, "upper_mark_eV": -0.6}, "Co 3d": {"electrons_per_atom": 7.8, "centre_eV": -2.94, "lower_mark_eV": -5.0, "upper_mark_eV": -1.1}}, "states_at_the_fermi_level_per_eV_per_atom": 0.64, "mean_states_per_eV_per_atom_in_ranges_from_the_fermi_level": {"−1.5 to 0 eV": 0.97, "−0.3 to 0 eV": 0.61, "0 to 0.3 eV": 0.9, "0 to 1.5 eV": 1.36}, "shares_at_the_fermi_level_percent": {"Co 3d": 79, "V 3d": 11, "the rest": 10}, "states_at_the_fermi_level_per_eV_per_atom_of_its_element": {"V 3d": 0.61, "Co 3d": 0.57}}, "ground_state": {"method": "r²SCAN", "program": "our DFT code", "energy_above_hull_meV_per_atom": 44, "magnetic_order": "ferrimagnetic"}, "notes_on_the_results": {"notes": ["Within 1.5 eV of the Fermi level the density of states, per eV and atom and averaged over about 0.1 eV, is highest (1.70) at −1.45 eV. Within 1.5 eV of the Fermi level it is lowest (0.61) at −0.10 eV."]}, "run_times": {"this_property": ["Our DFT code, r²SCAN single point with density of states (9 atoms, 11×11×11 k-mesh, 21×21×21 k-mesh for the density of states, spin-polarised): 81 s on 16 vCPUs (AMD EPYC)."]}}